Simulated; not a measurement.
{"formula": "ZrFe6Ge6", "space_group": "P6/mmm", "property": "surface energy and work function", "of": {"face": "(1 0 -1 0)", "terminations": ["2 Ge, with 4 Fe at 0.73 Å beneath it as cut", "ZrFe2Ge2, with 2 Ge at 1.46 Å beneath it as cut"]}, "method": {"name": "r²SCAN on a slab", "program": "dft", "known_error": "In our r²SCAN tests on four faces of Fe and Ni, work functions were 0.25 to 1.0 eV too low, and Fe's mean surface energy matched measurement; other magnets' are untested."}, "notes": ["The slab was started in the crystal's magnetic order, and no other was tried at the face.", "The surface stress is rough: in our test on one face of a metal, it went from 0.8 to 1.9 N/m with the mesh and the thickness.", "The moments are sizes, for each element's outermost atoms, however deep those lie. Each is within a sphere whose radius is about 0.4 of its atom's shortest bond, so a change in that bond at the face changes the value by that alone.", "The cut breaks 19.4 Fe–Ge (2.50 to 2.64 Å), 9.7 Fe–Fe (2.54 Å), 9.7 Zr–Fe (3.25 Å) and 7.3 Zr–Ge (2.93 Å) bonds per nm², for the two new faces together.", "The slab's two sides differ, so its energy and stress are their means, and any pair of numbers is in the order of the terminations.", "The slab is bare and stoichiometric. A learned potential (PET-OMat) chose its cut and starting positions, from which r²SCAN relaxed it, with its middle held. A reconstruction may have been missed, and no other thickness was tried.", "The remaining notes are on the crystal's structure and ground state.", "r²SCAN can give a metal moments that are too large, or that the real one lacks, and can choose the wrong order."], "structure": {"cell": {"a": 5.071, "c": 8.113}, "sites": [["Zr", "1a", 0, 0, 0], ["Fe", "6i", 0.5, 0, 0.2504], ["Ge", "2c", "1/3", "2/3", 0], ["Ge", "2d", "1/3", "2/3", 0.5], ["Ge", "2e", 0, 0, 0.339]], "relaxed_in": "r²SCAN", "starting_structure": "a calculated one from the Materials Project", "slab": {"atoms": 39, "thickness_A": 13.2, "surface_cell": {"a": 5.07, "b": 8.11, "gamma": 90.0}}}, "values": {"mean_surface_energy_J_per_m2": 1.49, "work_function_eV": [4.59, 4.1], "mean_tensile_surface_stress_averaged_over_directions_N_per_m": 1.4, "outer_atoms_move_out_from_slab_middle_A": [{"Ge": -0.04}, {"Fe": -0.1, "Zr": -0.15, "Ge": 0.08}], "moment_within_spheres_of_topmost_atoms_μB": [{"Fe": 2.58}, {"Fe": 2.8}], "their_moment_within_spheres_in_the_crystal_μB": [{"Fe": 2.54}, {"Fe": 2.54}]}, "ground_state": {"method": "r²SCAN", "program": "dft", "energy_above_hull_meV_per_atom": 0, "magnetic_order": "antiferromagnetic"}, "run_times": {"this_property": ["The learned potential PET-OMat, first guess at the structure, which DFT may not use (13 atoms): 6 s on 4 vCPUs (AMD EPYC).", "The learned potential PET-OMat, screening and relaxations of candidate slabs, 3 runs (at most 96 atoms): from 63 s (1 face) to 2.5 min (12 faces) on 16 vCPUs, summing to 5.1 min.", "r²SCAN relaxation in a fixed cell (26 atoms, 64 k-points, spin-polarised, cell with vacuum, 4 steps): 87 s on 4 vCPUs (AMD EPYC 9R45).", "r²SCAN relaxation in a fixed cell, 3 runs (spin-polarised, cell with vacuum): from 2.1 min (52 atoms, 40 k-points, 5 steps) to 3.3 min (39 atoms, 32 k-points, 6 steps) on 16 vCPUs (AMD EPYC), summing to 8.1 min.", "r²SCAN single point, 3 runs (spin-polarised): from 43 s (13 atoms, 968 k-points) to 8.7 min (13 atoms, 1,155 k-points) on 4 vCPUs, summing to 12 min.", "r²SCAN single point, 5 runs (spin-polarised): from 89 s (26 atoms, 616 k-points) to 4.3 min (52 atoms, 77 k-points, cell with vacuum) on 16 vCPUs, summing to 13 min.", "Together these used 8.0 vCPU-hours.", "These runs were for 4 cuts of its faces together."]}}